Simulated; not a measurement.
{"formula": "BeB2H6", "space_group": "Ibam", "property": "spin–orbit splittings at the band edges", "method": {"name": "r²SCAN with spin–orbit coupling", "program": "dft", "known_error": "In our tests on 11 semiconductors with no atom heavier than tellurium, r²SCAN's split-off energies were typically 5% under the measured ones (in Carrier and Wei, arXiv:cond-mat/0403409), while its gaps are usually too narrow, and its spin splittings have had only one test against measurement (Sakano et al., arXiv:1205.3005)."}, "notes": ["The bands, and so the gap, were made self-consistent with spin–orbit coupling, with no atom moved.", "The crystal has an inversion, which with time reversal keeps every level twofold, so no band's spins are split.", "Coordinates of k are in the reciprocal axes of the conventional cell.", "The remaining notes are on the crystal's structure and ground state.", "The gap in r²SCAN+rVV10 is typically 20 to 30% too narrow, by our tests."], "caution": "The crystal's structure or ground state is in some doubt; see the notes after the results.", "values": {"r²SCAN_gap_without_the_coupling_eV": 5.67, "r²SCAN_gap_with_the_coupling_eV": 5.67, "valence_top_at": "Γ", "conduction_bottom_at": "zone-boundary point k = (0.5, 0.5, 0)", "valence_spin_splitting_meV": 0, "valence_spin_splitting_coefficient_α_eV_Å": 0, "conduction_spin_splitting_meV": 0, "conduction_spin_splitting_coefficient_α_eV_Å": 0}, "structure": {"cell": {"a": 4.299, "b": 10.47, "c": 6.68}, "sites": [["Be", "4a", 0, 0, 0.25], ["B", "8j", 0.0873, 0.0792, 0], ["H", "8j", 0.096, 0.834, 0], ["H", "16k", 0.2308, 0.4099, 0.3586]], "relaxed_in": "r²SCAN+rVV10", "starting_structure": "a calculated one from the Alexandria database"}, "ground_state": {"method": "r²SCAN+rVV10", "program": "dft", "energy_above_hull_meV_per_atom": 41, "magnetic_order": "none"}, "notes_on_the_results": {"notes": ["Without the coupling, neither edge is a threefold level that lies clear of the other bands, so no split-off energy is given.", "The remaining notes are on the crystal's structure and ground state.", "The crystal's relaxation moved far from the starting structure.", "The crystal's relaxation began in space group C2/c with 18 atoms in the primitive cell, and ended within 0.03 Å of the higher symmetry of space group Ibam."]}, "run_times": {"this_property": ["r²SCAN single point (18 atoms, 72 k-points): 5 s on 4 vCPUs (AMD EPYC).", "r²SCAN single point (18 atoms, 288 k-points): 6 s on 16 vCPUs (AMD EPYC).", "r²SCAN single point with band energies (18 atoms, 72 k-points, bands at 124 k-points): 6 s on 16 vCPUs (AMD EPYC).", "r²SCAN single point with band energies, 2 runs (18 atoms, 72 k-points): 4 s (bands at 15 k-points) and 9 s (bands at 43 k-points) on 4 vCPUs (AMD EPYC).", "r²SCAN+SOC single point with band energies (18 atoms, 72 k-points, with a search for the band edges over many further k-points): 9 s on 16 vCPUs (AMD EPYC).", "Together these used 6.8 vCPU-minutes."]}}